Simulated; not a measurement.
{"formula": "La2PtAuAl6", "space_group": "P4mm", "property": "electron–phonon coupling and superconductivity", "method": {"name": "Harmonic phonons and their coupling to the electrons by linear response in r²SCAN, without spin–orbit coupling, and then the isotropic Eliashberg equations, with an assumed μ* of 0.13, the conventional value (arXiv:cond-mat/9604124), which we take at the phonons' root mean square energy", "program": "dft", "known_error": "In our tests on 39 superconductors it gave 0.3 to 5.5 times the measured transition temperature, and typically 1.3 times, on 20 its λ was typically 1.5 times the value inferred from experiment, and a few metals that hardly superconduct, or don't, got transitions of up to 12 K."}, "notes": ["The mesh of phonons stands for a supercell 12 Å wide. The electrons' smearing of 0.4 eV, with which the phonons were calculated, can hide a weak charge-density wave. For the sums over the Fermi surface, the phonons and their coupling were interpolated onto a much denser mesh.", "Spin–orbit coupling is left out, which may matter with Pt and Au.", "Our own script gets the gap at 0 K, which is Δ and not 2Δ, from the isotropic transition by Mitrović's fit, the coherence length from that gap, and the penetration depth from λ and the plasma energy, as means over directions for a crystal without defects."], "caution": "Some of these results are doubtful; see the notes after them.", "structure": {"cell": {"a": 4.364, "c": 10.838}, "sites": [["La", "1a", 0, 0, 0], ["La", "1b", 0.5, 0.5, 0.492], ["Pt", "1a", 0, 0, 0.3524], ["Au", "1b", 0.5, 0.5, 0.8563], ["Al", "1a", 0, 0, 0.5797], ["Al", "1b", 0.5, 0.5, 0.0887], ["Al", "2c", 0.5, 0, 0.2406], ["Al", "2c", 0.5, 0, 0.7334]], "relaxed_in": "r²SCAN", "starting_structure": "a guess, made by putting other elements into another crystal's structure, and relaxing or resizing it with learned potentials"}, "values": {"electron_phonon_coupling_lambda": 0.42, "lambda_by_the_element_that_moves": {"La": 0.12, "Pt": 0.06, "Au": 0.06, "Al": 0.19}, "three_lowest_branches_share_of_lambda_percent": 16, "most_strongly_coupled_share_of_the_zone_that_gives_half_of_lambda_percent": 42, "superconducting_temperature_K": 0.4, "superconducting_temperature_at_other_mu_star_K": {"0.10": 0.88, "0.16": 0.15}, "superconducting_temperature_anisotropic_K": 0.48, "superconducting_temperature_by_mcmillans_formula_K": 0.49, "superconducting_temperature_by_allen_and_dynes_formula_K": 0.5, "superconducting_gap_meV": 0.062, "london_penetration_depth_nm": 58, "coherence_length_nm": 1300, "sommerfeld_coefficient_with_phonon_enhancement_mJ_per_K2_per_mol_of_formula_units": 14, "states_of_both_spins_at_fermi_level_per_eV_per_atom": 0.43, "plasma_energy_eV": 4.0, "root_mean_square_fermi_speed_1e6_m_per_s": 0.55, "coupling_weighted_logarithmic_mean_phonon_energy_meV": 16, "coupling_weighted_root_mean_square_phonon_energy_meV": 22, "lambda_times_mean_square_phonon_energy_meV2": 200, "phonon_energy_below_which_half_of_lambda_lies_meV": 13, "highest_phonon_energy_meV": 43}, "ground_state": {"method": "r²SCAN", "program": "dft", "energy_above_hull_meV_per_atom": 0, "magnetic_order": "none"}, "notes_on_the_results": {"notes": ["The density of states is averaged over much less than 0.1 eV, and a mean over that range differs from it.", "The anisotropic transition temperature is from equations that let the gap vary over the Fermi surface, and follow the density of states away from the Fermi level. At a quarter of that temperature, the middle 90% of the states at the Fermi level have gaps of 0.058 to 0.090 meV, a spread of 45% of their mean. With a transition under 1 K, that spread is unsure, and isn't among the values.", "With an eighth of the points on the mesh for the Fermi surface, λ comes out 1% lower, and the transition within 0.1 K. The full mesh's density of states is within 3% of the converged one. The phonons' own mesh wasn't refined. At q = (0, 0, 0.5), q = (0.5, 0, 0.5) and q = (0.5, 0.5, 0.5) in the reciprocal axes of the cell that is given, where a distortion would double the primitive cell, the phonons are merely interpolated, so an instability there could be missed."]}, "run_times": {"this_property": ["r²SCAN single point, 2 runs (10 atoms): 13 s (64 k-points) and 14 s (432 k-points) on 4 vCPUs (Intel Xeon).", "r²SCAN relaxation (10 atoms, 196 k-points, 2 steps): 9 s on 16 vCPUs (Intel Xeon).", "r²SCAN DFPT electron–phonon coupling with its ground state, Boltzmann resistivity and Eliashberg equations (10 atoms, 216 k-points, 8-point q-mesh, 4,096-point fine k- and q-mesh): 36 min on 60 vCPUs (Intel Xeon).", "Together these used 36 vCPU-hours."]}}